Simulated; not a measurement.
{"formula": "Li2MnAlO4", "space_group": "P2_1/c", "property": "relaxed structure and formation energy", "method": {"name": "r²SCAN+U (U = 1.7 eV on Mn)", "program": "dft", "known_error": "On oxides and halides with a U in our tests, it missed measured formation enthalpies by 0.03 eV per atom and volumes by 1% on average. Its competing phases and elements may have used any of our builds. Put on one zero, their energies agreed within 0.13 meV per atom in nine of ten, but about one magnetic run in fifty ended in another state."}, "notes": ["A learned potential took the relaxation's first steps, and DFT finished it. No distortion of lower symmetry was looked for, except any that an order of spins or orbitals brings, so the crystal may be unstable against one.", "The hull is built from a list of measured and predicted phases of these elements, in the same method. Most of those were relaxed by a learned potential and then loosely by DFT, which in a few left the potential's cell as it was.", "The energies of the metals with a U, and of O₂, F₂ and Cl₂, each have a shift that is fitted to measured formation enthalpies.", "A label such as Li1 counts that element's sites, in the structure's order.", "The formation energy is relative to bcc Li, Mn's fitted energy, fcc Al and O₂'s fitted energy.", "In our tests on oxides, the gap in r²SCAN with a U missed measured ones by 0.5 eV on average, and was about as often too wide as too narrow.", "r²SCAN+U can choose the wrong magnetic order, or give one to a crystal that really has none."], "caution": "Some of these results are doubtful; see the notes after them.", "values": {"formation_energy_eV_per_atom": -2.548, "energy_above_hull_meV_per_atom": 61, "band_gap_eV": 2.16, "gap_is_direct": false, "least_direct_gap_eV": 2.2, "density_g_per_cm3": 3.39, "volume_Å3_per_atom": 9.79, "magnetic_order": "antiferromagnetic", "kind_of_order_is_decided_in_this_method": true, "net_moment_μB_per_formula_unit": 0.0, "dimensions_of_bonding": 3, "is_polar": false, "nearest_neighbours_Å": {"Al–O": 1.77, "Mn–O": 1.87, "Li–O": 1.96}, "neighbours": {"Li1 and Li2": "5 O at 1.96 to 2.19 Å [LiO₅ trigonal bipyramid]", "Mn": "5 O at 1.87 to 2.02 Å [MnO₅ trigonal bipyramid]", "Al": "5 O at 1.77 to 1.94 Å [AlO₅ trigonal bipyramid]", "O1 and O3": "1 Al at 1.77 to 1.81 Å, 1 Mn at 1.87 to 1.95 Å and 3 Li at 1.96 to 2.05 Å", "O2": "2 Al at 1.84 and 1.94 Å, 1 Mn at 1.96 Å and 2 Li at 2.09 and 2.19 Å", "O4": "1 Al at 1.92 Å, 2 Mn at 1.95 and 2.02 Å and 2 Li at 1.98 Å"}, "shortest_distances_of_other_pairs_Å": {"Li–Li": 2.66, "Li–Mn": 2.75, "Li–Al": 2.79, "Al–Al": 2.8, "Mn–Al": 2.8, "Mn–Mn": 3.43}, "lowest_mixture_of_other_formulas": [{"formula": "LiAlO2", "space_group": "R-3m", "share_of_atoms": 0.5, "formation_energy_eV_per_atom": -3.042, "structure_is_from": "the Materials Project"}, {"formula": "LiMnO2", "space_group": "P2_1/c", "share_of_atoms": 0.5, "formation_energy_eV_per_atom": -2.177, "structure_is_by_analogy": true}], "energy_above_that_mixture_meV_per_atom": 61}, "structure": {"cell": {"a": 5.226, "b": 5.869, "c": 10.912, "beta": 110.61}, "sites": [["Li", "4e", 0.0621, 0.1569, 0.1958], ["Li", "4e", 0.3069, 0.1544, 0.9309], ["Mn", "4e", 0.4386, 0.6802, 0.8161], ["Al", "4e", 0.1885, 0.6726, 0.0574], ["O", "4e", 0.0953, 0.6853, 0.6825], ["O", "4e", 0.1888, 0.1408, 0.558], ["O", "4e", 0.2974, 0.6814, 0.4422], ["O", "4e", 0.4485, 0.1647, 0.315]], "relaxed_in": "r²SCAN+U (U = 1.7 eV on Mn)", "before_relaxation": {"source": "a calculated one from the Materials Project", "space_group": "P2_1/c", "cell": {"a": 5.327, "b": 5.909, "c": 11.128, "beta": 110.9}, "sites": [["Li", "4e", 0.0683, 0.1611, 0.1945], ["Li", "4e", 0.3048, 0.1552, 0.9295], ["Mn", "4e", 0.4358, 0.6861, 0.8178], ["Al", "4e", 0.1895, 0.6715, 0.059], ["O", "4e", 0.093, 0.6884, 0.6822], ["O", "4e", 0.1891, 0.142, 0.5568], ["O", "4e", 0.2942, 0.6845, 0.4434], ["O", "4e", 0.4514, 0.169, 0.3142]]}}, "notes_on_the_results": {"notes": ["Through its 5 O, Li1 shares edges with 2 Li, 3 Mn and 1 Al, and corners with 4 Li (Li–O–Li 110 to 169°) and 4 Al. Through its 5 O, Li2 shares edges with 3 Li, 1 Mn and 2 Al, and corners with 2 Li (Li–O–Li 112 to 169°), 4 Mn and 2 Al. Through its 5 O, Mn shares edges with 4 Li and 2 Al, and corners with 4 Li, 2 Mn (Mn–O–Mn 119°) and 2 Al. Through its 5 O, Al shares edges with 3 Li, 2 Mn and 1 Al, and corners with 6 Li and 2 Mn.", "The LiMnO₂ in the mixture lies 10 meV per atom below a measured form, which is in space group Pmmn (COD 4001898).", "No other structure of this formula was found to lie lower.", "Occupations of the d shells' natural orbitals, out of 1 for each spin, with U = 1.7 eV on Mn: Mn, majority 1.00 × 2, 0.99 × 2, 0.44 and minority 0.25, 0.13, 0.12, 0.09, 0.07.", "The electrons with a U may settle in several states, and this is the lowest that a search found in this cell.", "The band gap is indirect, from the zone-boundary point k = (0, 0.5, 0) to the zone-boundary point k = (0.5, 0, 0). The least direct gap lies at the zone-boundary point k = (0.5, 0.5, 0). Here k is in the reciprocal axes of the conventional cell."]}, "run_times": {"relaxation_and_ground_state": ["The learned potential PET-OMat, first guess at the structure, which DFT may not use (32 atoms): 11 s on 4 vCPUs (AMD EPYC).", "r²SCAN+U single point, 14 runs (spin-polarised): from 8 s (32 atoms, 24 k-points, light settings) to 69 s (32 atoms, 120 k-points) on 16 vCPUs, summing to 5.0 min.", "r²SCAN+U single point, 8 runs (32 atoms, spin-polarised, light settings): from 25 s (24 k-points) to 40 s (16 k-points) on 4 vCPUs (Intel Xeon), summing to 4.2 min.", "r²SCAN+U search for the lowest filling of the orbitals, 2 runs (32 atoms, 12 k-points, spin-polarised, light settings): 42 to 76 s each on 4 vCPUs (Intel Xeon).", "r²SCAN+U relaxation, 2 runs (32 atoms, 36 k-points, spin-polarised): 26 s (6 steps) and 51 s (8 steps) on 16 vCPUs (Intel Xeon).", "r²SCAN+U single point with band energies, 2 runs (32 atoms, 120 k-points, spin-polarised): 56 s (bands at 34 k-points) and 89 s (bands at 73 k-points) on 16 vCPUs (Intel Xeon).", "Together these used 2.7 vCPU-hours."]}}